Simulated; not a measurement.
{"reaction": "Ge(OMe)2 → Ge(OMe) + OMe", "what": "Loss of OMe from dimethoxogermanium as a radical, in the gas", "ligands": {"OMe": "methoxo"}, "about": "Each species is calculated as one uncharged molecule in vacuum, in its lowest form found, whatever its form in a real solid, liquid or vapour. Molecules are chosen to fill series, and some have never been made.", "series": ["Loss of OMe from M(OMe)2 as a radical, in the gas", "Loss of X from GeX2 as a radical, in the gas"], "method": {"program": "The DFT code, in Gaussian basis sets, with all electrons and scalar relativity (X2C).", "structures": "Shapes, conformers and spins were searched with the learned potential OrbMol-v2. The lowest few of each spin were then relaxed in PBE0-D3(BJ), which also gave the harmonic vibrations. That used x2c-TZVPPall on C and H, and the energies' basis on other atoms.", "energies": "Single points on those structures, each with a search for lower electronic states, in x2c-TZVPPall (quadruple zeta from K on) with added diffuse functions, and with no counterpoise correction. Open shells are unrestricted, and so is a singlet where that lowers it. Each species has the spin that is lowest in ωB97M-V, which is the main method. ωB97M(2) is a double hybrid.", "CCSD(T)": "On restricted Hartree–Fock orbitals, in x2c-TZVPPall, plus MP2's change on going to x2c-QZVPPall with added diffuse functions. Hf to Hg instead have cc-pwCVTZ-PP and cc-pwCVQZ-PP, with core potentials. The valence is correlated, with any shells just under it, and the rest is frozen. It isn't extrapolated to a complete basis.", "thermal_terms": "An ideal gas at 1 bar, of rigid rotors with PBE0-D3(BJ)'s unscaled harmonic vibrations. The entropy of modes under about 100 cm⁻¹ is damped by Grimme's formula. Only one conformer counts, so entropies and free energies of floppy molecules are rough. All the methods share these terms, and the spin–orbit shift.", "charges_and_bond_orders": "Intrinsic charges and spin populations come from the DFT code's own form of intrinsic atomic orbitals, and bond orders are Wiberg–Mayer indices in similar orbitals.", "spin_orbit_coupling": "Only degenerate radicals' first-order lowering is counted, from their PBE0 orbitals, or for a free atom from the DFT code's built-in PBE atom."}, "check_against_measurements": "This reaction counts as unchecked, as the check had too few cases like it. On 36 measured main-group bond enthalpies (nearly all to H, halogens or alkyls, and none of them to Ga or In), ωB97M-V is off by a mean of 10 kJ/mol (3.1%), and passes the marks that were set beforehand.", "check_of_the_search": "Of 139 random reactions that were searched again, with 2.5 times the effort and other random starts, 0 of 263 species and 2 of 32 saddles came out over 4 kJ/mol lower. The largest fall in a barrier was 41 kJ/mol (13%). The reaction enthalpies moved by a mean of 0.1 kJ/mol (0.04%). That leaves out 1 whose repeat hadn't ended.", "products_less_reactants": {"enthalpy_at_298_K_kJ_per_mol": {"ωB97M-V": 379.6, "PBE0-D3(BJ)": 365.9, "r²SCAN-D4": 367.2, "ωB97M(2)": 390.8, "CCSD(T)": 388.7}, "agreement": "The 5 values agree on its sign. They span 25 kJ/mol, or 7% of ωB97M-V's.", "its_parts_kJ_per_mol": {"ωB97M-V electronic energy": 394.1, "spin–orbit shift": -0.8, "PBE0-D3(BJ) zero-point energy": -15.7, "heating to 298 K": 1.9}, "PBE0-D3(BJ)_entropy_at_298_K_J_per_mol_K": 162, "ωB97M-V_Gibbs_energy_at_1_bar_kJ_per_mol": {"298 K": 331, "500 K": 297, "700 K": 263}, "D3(BJ)_dispersion's_part_of_PBE0's_value_kJ_per_mol": 6.4}, "the_broken_bond_in_PBE0-D3(BJ)": {"ligand": "OMe", "distances_Å": {"Ge–O": 1.793}, "bond_order": 0.89, "relaxed_force_constant_N_per_m": 334, "ligand's_intrinsic_charge_e": -0.43, "ligand's_Bader_charge_e": -0.65, "electronic_energy_to_part_the_unrelaxed_fragments_kJ_per_mol": 386, "their_relaxation_afterwards_kJ_per_mol": {"the rest": 0, "the ligand": -6}}, "ceilings_on_the_rate": {"method": "A rough ceiling, as no path was searched: the equilibrium constant, times the rate at which the two products would rejoin if every collision of hard spheres 5 Å across did so, and at most kT/h. A barrier to rejoining, a change of spin or the need to line up makes the real rate lower, perhaps by powers of ten. It's the forward rate alone, in the high-pressure limit, so a small molecule at a reactor's pressure can be far slower, and a surface far faster. The rates aren't checked against measurements, and an error of 10 kJ/mol changes one 8-fold at 300 °C. The methods share their entropies, whose error can be tenfold too, and isn't in the spread.", "200 °C": {"log10_of_the_rate_per_s": {"ωB97M-V": -23.4, "PBE0-D3(BJ)": -21.9, "r²SCAN-D4": -22.0, "ωB97M(2)": -24.6, "CCSD(T)": -24.4}, "spread_across_methods_in_powers_of_ten": 2.8, "in_ωB97M-V": {"set_by": "the products' parting", "ΔH_kJ_per_mol": 378, "log10_of_the_prefactor_of_exp(−ΔH/RT)_per_s": 18.4}}, "300 °C": {"log10_of_the_rate_per_s": {"ωB97M-V": -16.1, "PBE0-D3(BJ)": -14.8, "r²SCAN-D4": -15.0, "ωB97M(2)": -17.1, "CCSD(T)": -16.9}, "spread_across_methods_in_powers_of_ten": 2.3, "in_ωB97M-V": {"set_by": "the products' parting", "ΔH_kJ_per_mol": 377, "log10_of_the_prefactor_of_exp(−ΔH/RT)_per_s": 18.3}}, "400 °C": {"log10_of_the_rate_per_s": {"ωB97M-V": -11.0, "PBE0-D3(BJ)": -9.9, "r²SCAN-D4": -10.0, "ωB97M(2)": -11.8, "CCSD(T)": -11.7}, "spread_across_methods_in_powers_of_ten": 1.9, "in_ωB97M-V": {"set_by": "the products' parting", "ΔH_kJ_per_mol": 376, "log10_of_the_prefactor_of_exp(−ΔH/RT)_per_s": 18.2}}}, "species": [{"species": "Ge(OMe)2", "name": "dimethoxogermanium", "formula": "C2H6GeO2", "spin": "singlet", "spins_tried": ["singlet", "triplet"], "starts_relaxed": {"by the learned potential": 38, "by DFT, until clearly higher": 3}, "in_PBE0-D3(BJ)": {"bonds_to_the_centre": [{"ligand": "OMe", "count": 1, "distances_Å": {"Ge–O": 1.793}, "bond_order": 0.89, "relaxed_force_constant_N_per_m": 334, "ligand's_intrinsic_charge_e": -0.43}, {"ligand": "OMe", "count": 1, "distances_Å": {"Ge–O": 1.767}, "bond_order": 0.97, "relaxed_force_constant_N_per_m": 370, "ligand's_intrinsic_charge_e": -0.4}], "angles_degrees": {"O–Ge–O": [98]}, "centre's_charge_e": {"intrinsic": 0.82, "Bader": 1.27}, "dipole_moment_D": 1.34, "highest_filled_level_eV": -7.5, "orbital_gap_eV": 5.97, "zero_point_energy_kJ_per_mol": 219.2, "entropy_at_298_K_J_per_mol_K": 364, "strongest_harmonic_infrared_bands_[cm⁻¹,km/mol]": [[592, 146], [1103, 322], [1118, 123], [2993, 86], [3030, 77]], "atoms_Å": "Ge 0.000 0.000 0.000; C 1.408 2.224 -0.931; O 1.161 0.846 -1.073; H 0.822 2.681 -0.122; H 2.467 2.390 -0.715; H 1.162 2.743 -1.861; C 0.976 -2.041 -1.756; O 0.158 -1.621 -0.685; H 0.351 -2.512 -2.519; H 1.525 -1.212 -2.206; H 1.691 -2.785 -1.393"}}, {"species": "Ge(OMe)", "name": "methoxogermanium", "formula": "CH3GeO", "spin": "doublet", "⟨S²⟩_in_ωB97M-V": 0.753, "spins_tried": ["doublet", "quartet"], "starts_relaxed": {"by the learned potential": 50, "by DFT, until clearly higher": 6}, "in_PBE0-D3(BJ)": {"bonds_to_the_centre": [{"ligand": "OMe", "count": 1, "distances_Å": {"Ge–O": 1.771}, "bond_order": 1.06, "relaxed_force_constant_N_per_m": 373, "ligand's_intrinsic_charge_e": -0.38}], "centre's_charge_e": {"intrinsic": 0.38, "Bader": 0.63}, "centre's_intrinsic_spin_population": 0.97, "dipole_moment_D": 1.03, "highest_filled_level_eV": -4.69, "orbital_gap_eV": 2.38, "zero_point_energy_kJ_per_mol": 108.1, "entropy_at_298_K_J_per_mol_K": 293, "strongest_harmonic_infrared_bands_[cm⁻¹,km/mol]": [[612, 83], [1099, 198], [3011, 72], [3086, 27], [3102, 24]], "atoms_Å": "Ge 0.000 0.000 0.000; C 0.986 1.717 2.034; O 0.331 1.547 0.795; H 0.319 2.235 2.727; H 1.878 2.331 1.891; H 1.283 0.761 2.478"}}, {"species": "OMe", "name": "methoxyl radical", "formula": "CH3O", "smiles": "C[O]", "spin": "doublet", "⟨S²⟩_in_ωB97M-V": 0.754}], "run_times": ["search over shapes, conformers and spins, with the learned potential OrbMol-v2, 3 runs (5 to 11 atoms): 16 to 52 s each on 4 vCPUs (AMD EPYC).", "PBE0-D3(BJ) relaxations and vibrations, in the DFT code, 3 runs (5 to 11 atoms): 26 to 237 s each on 4 vCPUs (AMD EPYC).", "single points in four functionals, with PBE0's charges and bond orders, in the DFT code, 3 runs (5 to 11 atoms): 17 to 86 s each on 4 vCPUs (AMD EPYC).", "CCSD(T) in a triple-zeta basis, and MP2 in a quadruple-zeta one, in the DFT code (11 atoms): 29 s on 16 vCPUs (AMD EPYC).", "CCSD(T) in a triple-zeta basis, and MP2 in a quadruple-zeta one, in the DFT code (6 atoms): 61 s on 8 vCPUs (AMD EPYC).", "CCSD(T) in a triple-zeta basis, and MP2 in a quadruple-zeta one, in the DFT code (5 atoms): 16 s on 4 vCPUs (AMD EPYC).", "PBE0-D3(BJ) single points of the two unrelaxed fragments, in the DFT code (6 atoms): 9 s on 4 vCPUs (AMD EPYC)."]}